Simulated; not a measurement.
{"material": "amorphous SiO₂/largely crystalline HfO₂ with an oxide layer of 75% La and 25% P", "family": "dipole layers between amorphous silica and largely crystalline hafnia", "design": {"dopant": "La", "codopant": "P", "share": 25}, "added_cations_1e14_per_cm2": {"La": 5.44, "P": 1.81}, "method": "Learned potentials made this structure. NEP89 quenched the two films, and PET-MAD relaxed them, and then, with every mass set to 25 u, melted the middle of the stack at 5000 K, held it at 3200 K for 4.5 ps, cooled it to 1400 K in 9 ps and then to 100 K, and relaxed it. r²SCAN at 500 eV (PAW, Γ point, dipole correction) then relaxed it for up to 12 steps, towards 0.12 eV/Å. Atoms tagged 0 stayed where the potentials put them, and those tagged 2 moved as one body. The undoped stacks' and crystalline oxides' values were calculated beforehand in the DFT code, with the same PAW files. A threshold shift is the vacuum step of a blank, which is the same stack with a layer of HfO₂, less this stack's. In trials with P alone, no chain of bonds joined the silica to the hafnia in 3 of 16 cells. The shift of such a cell is that of two separate faces with the oxide between them, and not of a bonded gate stack.", "check_against_measurements": "This method missed its check: for six elements, differences between mean shifts were 0.32 V off, where 0.25 was allowed and predicting no change gives 0.44. That supports a large change's direction, and not its size. The other quantities are unchecked. No measured shift was compared for P.", "limits": "There is no silicon channel, gate metal or fixed charge, and the layer was put at the interface by hand. The potentials have no explicit long-range electrostatics. PET-MAD's energies favour large dipoles more than r²SCAN's do, so it probably exaggerates differences between layers. The slab's free faces can set its gap. The melt's height is fixed by an assumed volume for each oxide, which the added thickness mostly repeats.", "note": "This is one small glass. Its step scatters from glass to glass by 0.6 to 1.2 V, depending on the layer, so only the mean of many is a prediction. A state's shares are as the DFT code divides it among the atoms, and another division would give other shares.", "zero_of_the_shifts": "The blank only adds HfO₂ to HfO₂, which should shift nothing, yet its vacuum step lies 0.26 ± 0.05 V from that of the stack with no layer, for an unknown cause. So the zero of these shifts is unsure by about that much, and those from the blank were mostly more negative than the measured ones.", "threshold_shift_of_all_cells_V": {"mean": -0.515, "standard_error": 0.074, "cells": 128, "mean_from_the_stack_with_no_layer": -0.25}, "r2SCAN": {"vacuum_step_hafnia_less_silica_eV": -2.164, "slab_gap_eV": 4.218, "highest_filled_state_shares": {"O": 0.96, "Si": 0.03, "Hf": 0.0, "La": 0.02, "P": 0.0}, "lowest_empty_state_shares": {"O": 0.35, "Si": 0.0, "Hf": 0.46, "La": 0.19, "P": 0.0}, "threshold_shift_V": 0.798, "largest_force_left_eV_per_angstrom": 0.547, "dopants": {"La": {"effective_coordination_number": 5.29, "oxygen_bond_angstrom": 2.441, "share_of_its_oxygens_on_Si": 0.5, "share_of_its_oxygens_on_Hf": 0.42}, "P": {"effective_coordination_number": 3.93, "oxygen_bond_angstrom": 1.539, "share_of_its_oxygens_on_Si": 0.12, "share_of_its_oxygens_on_Hf": 0.5}}, "Si_O_Si_bridges": 43, "oxygens_on_one_Si": 11, "O_O_bonds": 0}, "structure_from_the_learned_potentials": {"cell_angstrom": [10.5, 10.5, 30.0], "elements": "O O O O O Si Si O Si Si Si Si O O O O O O Si O O O Si O Si Si O Si Si O O O O O O Si O O O O Si O O O O Si Si Si O O O Si Si Si O O O O O O O Si O O O Si O O Si Si O O Hf O O O Hf Hf O O O O Hf O O Hf O O Hf O Hf O O O Hf O O O O O Hf Hf O O O O O O O Hf O O O O O O O Hf Hf Hf Hf O O O O O Hf O O Hf Hf O O Hf Hf O O Hf Hf O Hf Hf O O O O La O O O O O O La O O O La O La La P O O P La", "tags": "0001110111010010110000111011001110100011000101001010110000100111100011111221121121211121112222111222211222222112111211222111222222121121121112211111111111111111111111", "positions_angstrom": [[0.65, 7.372, 8.775], [7.923, 1.244, 9.004], [8.606, 9.774, 5.991], [1.874, 2.712, 13.48], [4.024, 8.378, 13.839], [7.774, 6.828, 10.2], [7.054, 9.508, 6.433], [8.218, 5.549, 11.171], [8.031, 2.824, 9.352], [6.98, 5.853, 12.274], [3.577, 5.791, 7.366], [4.605, 9.887, 14.235], [9.646, 9.429, 8.298], [1.666, 3.479, 5.439], [6.516, 7.13, 11.248], [0.365, 2.667, 7.537], [0.219, 4.184, 12.149], [2.608, 4.384, 11.425], [6.63, 6.561, 7.169], [2.725, 1.775, 7.06], [2.504, 6.864, 6.766], [7.392, 6.573, 8.613], [0.866, 1.396, 13.539], [0.95, 1.79, 11.035], [5.494, 3.7, 11.06], [6.426, 0.661, 8.741], [5.596, 0.402, 10.124], [10.235, 2.745, 11.59], [10.016, 9.482, 6.73], [9.395, 3.806, 5.666], [9.221, 2.981, 10.398], [9.011, 7.896, 10.286], [5.946, 9.503, 15.112], [0.58, 0.2, 6.547], [6.107, 4.46, 12.361], [1.262, 1.297, 7.55], [8.175, 3.65, 7.979], [7.003, 2.709, 5.74], [6.653, 3.199, 10.071], [2.961, 6.927, 11.069], [0.353, 3.848, 6.39], [1.536, 0.612, 8.979], [5.041, 6.431, 7.457], [4.949, 0.156, 12.818], [3.737, 4.37, 6.62], [10.152, 7.831, 15.75], [5.783, 1.675, 6.049], [3.136, 2.977, 6.055], [9.89, 1.858, 12.922], [4.432, 2.27, 5.322], [3.516, 0.054, 15.22], [7.929, 3.869, 6.392], [3.255, 5.501, 10.404], [1.547, 0.366, 10.556], [6.676, 9.743, 8.006], [6.801, 7.912, 6.264], [5.627, 1.62, 7.683], [6.175, 0.134, 5.607], [7.079, 6.279, 13.82], [0.434, 5.36, 7.007], [0.163, 8.031, 6.314], [10.267, 8.54, 9.498], [0.689, 9.4, 10.602], [4.767, 4.893, 10.27], [8.89, 8.47, 15.037], [0.928, 6.899, 7.22], [2.892, 5.455, 8.797], [7.207, 5.324, 6.282], [4.581, 0.772, 11.355], [1.734, 4.218, 12.788], [3.101, 0.147, 10.992], [6.902, 7.354, 17.126], [10.304, 2.408, 19.295], [1.518, 0.103, 22.665], [10.262, 8.209, 24.675], [6.808, 6.464, 20.954], [6.7, 7.691, 19.222], [3.265, 1.52, 23.149], [8.598, 3.644, 18.814], [10.29, 1.219, 20.926], [6.766, 0.15, 24.62], [3.677, 2.706, 17.146], [10.263, 6.768, 23.152], [6.731, 9.182, 20.786], [5.06, 8.966, 18.892], [8.556, 5.078, 20.542], [5.014, 7.883, 22.862], [3.217, 6.469, 20.934], [1.597, 10.264, 20.574], [10.394, 1.515, 17.424], [5.014, 9.356, 24.25], [8.525, 5.355, 22.666], [3.264, 0.151, 24.622], [8.511, 7.881, 22.864], [3.211, 2.438, 19.343], [1.604, 8.905, 18.98], [1.476, 3.598, 18.962], [6.76, 8.209, 24.678], [5.014, 2.634, 22.858], [6.766, 5.399, 24.621], [5.015, 4.106, 24.249], [1.482, 5.089, 20.501], [3.333, 9.172, 20.742], [10.267, 5.4, 24.625], [3.265, 5.401, 24.623], [3.265, 8.211, 24.676], [8.526, 0.103, 22.666], [1.517, 5.353, 22.666], [10.267, 0.149, 24.623], [10.282, 7.805, 19.199], [1.739, 1.033, 19.007], [8.515, 2.632, 22.863], [3.263, 3.936, 20.754], [6.315, 3.124, 17.135], [10.288, 8.632, 17.192], [1.514, 7.881, 22.865], [10.086, 6.247, 16.181], [3.342, 7.713, 19.164], [3.263, 6.771, 23.151], [6.762, 6.77, 23.152], [1.515, 9.356, 24.251], [10.266, 9.203, 20.673], [6.743, 3.949, 20.604], [10.241, 3.943, 20.755], [5.019, 0.107, 22.665], [10.266, 2.959, 24.673], [8.515, 9.355, 24.251], [6.763, 2.96, 24.674], [1.517, 2.632, 22.861], [1.517, 4.105, 24.25], [8.458, 10.273, 20.56], [3.267, 2.959, 24.675], [6.787, 1.24, 21.026], [4.972, 5.141, 20.588], [6.764, 1.522, 23.15], [10.268, 6.498, 20.944], [5.049, 1.307, 19.116], [8.518, 4.105, 24.25], [5.033, 10.32, 20.541], [4.843, 3.897, 18.833], [6.807, 2.407, 19.297], [10.266, 1.518, 23.149], [5.016, 5.356, 22.664], [3.27, 1.218, 21.028], [1.444, 6.352, 18.883], [8.341, 1.106, 19.025], [7.814, 9.735, 16.554], [8.617, 6.308, 18.921], [8.536, 1.34, 15.752], [4.617, 2.397, 11.477], [5.012, 6.436, 19.079], [4.655, 4.929, 16.425], [1.131, 7.99, 15.076], [5.508, 7.13, 15.267], [1.385, 10.475, 13.042], [3.155, 7.616, 17.072], [1.995, 5.406, 13.868], [1.968, 9.906, 16.673], [8.413, 8.891, 18.964], [1.954, 5.789, 16.234], [2.013, 8.136, 12.713], [4.862, 3.667, 17.249], [0.512, 1.243, 15.171], [9.899, 3.479, 15.944], [9.882, 1.961, 16.046], [8.256, 5.05, 16.868]]}, "structure_after_r2SCAN": {"cell_angstrom": [10.5, 10.5, 30.0], "elements": "O O O O O Si Si O Si Si Si Si O O O O O O Si O O O Si O Si Si O Si Si O O O O O O Si O O O O Si O O O O Si Si Si O O O Si Si Si O O O O O O O Si O O O Si O O Si Si O O Hf O O O Hf Hf O O O O Hf O O Hf O O Hf O Hf O O O Hf O O O O O Hf Hf O O O O O O O Hf O O O O O O O Hf Hf Hf Hf O O O O O Hf O O Hf Hf O O Hf Hf O O Hf Hf O Hf Hf O O O O La O O O O O O La O O O La O La La P O O P La", "tags": "0001110111010010110000111011001110100011000101001010110000100111100011111221121121211121112222111222211222222112111211222111222222121121121112211111111111111111111111", "positions_angstrom": [[0.65, 7.372, 8.775], [7.923, 1.244, 9.004], [8.606, 9.774, 5.991], [1.974, 2.984, 13.327], [4.022, 8.602, 13.51], [7.805, 6.806, 10.2], [7.054, 9.508, 6.433], [8.267, 5.501, 11.151], [8.098, 2.814, 9.319], [7.054, 5.799, 12.268], [3.577, 5.791, 7.366], [4.598, 10.071, 13.99], [9.646, 9.429, 8.298], [1.666, 3.479, 5.439], [6.601, 7.12, 11.319], [0.365, 2.667, 7.537], [0.533, 4.547, 11.748], [3.032, 4.513, 11.38], [6.63, 6.561, 7.169], [2.725, 1.775, 7.06], [2.504, 6.864, 6.766], [7.392, 6.573, 8.613], [0.934, 1.72, 13.102], [1.215, 2.132, 10.823], [5.567, 3.74, 10.952], [6.426, 0.661, 8.741], [5.663, 0.38, 10.11], [10.475, 3.11, 11.238], [10.016, 9.482, 6.73], [9.395, 3.806, 5.666], [9.423, 3.158, 10.089], [9.035, 7.874, 10.283], [5.854, 9.625, 14.933], [0.58, 0.2, 6.547], [6.028, 4.522, 12.302], [1.262, 1.297, 7.55], [8.175, 3.65, 7.979], [7.003, 2.709, 5.74], [6.843, 3.152, 10.225], [3.341, 7.021, 10.876], [0.353, 3.848, 6.39], [1.536, 0.612, 8.979], [5.041, 6.431, 7.457], [5.069, 0.387, 12.68], [3.737, 4.37, 6.62], [10.212, 7.924, 15.126], [5.783, 1.675, 6.049], [3.136, 2.977, 6.055], [9.992, 2.321, 12.586], [4.432, 2.27, 5.322], [3.441, 0.28, 14.848], [7.929, 3.869, 6.392], [3.561, 5.578, 10.262], [1.575, 0.487, 10.618], [6.676, 9.743, 8.006], [6.801, 7.912, 6.264], [5.627, 1.62, 7.683], [6.175, 0.134, 5.607], [7.218, 6.084, 13.858], [0.434, 5.36, 7.007], [0.163, 8.031, 6.314], [10.275, 8.55, 9.482], [0.706, 9.42, 10.538], [5.033, 4.924, 9.994], [8.916, 8.528, 14.433], [0.928, 6.899, 7.22], [2.892, 5.455, 8.797], [7.207, 5.324, 6.282], [4.606, 0.864, 11.216], [1.959, 4.449, 12.564], [3.188, 0.168, 10.842], [6.912, 7.402, 16.563], [10.229, 2.488, 18.666], [1.515, 0.116, 22.012], [10.259, 8.221, 24.022], [6.822, 6.484, 20.323], [6.718, 7.722, 18.62], [3.262, 1.532, 22.495], [8.558, 3.686, 18.202], [10.282, 1.262, 20.268], [6.764, 0.162, 23.967], [3.612, 2.784, 16.526], [10.26, 6.781, 22.498], [6.722, 9.215, 20.162], [5.047, 8.981, 18.27], [8.535, 5.114, 19.866], [5.011, 7.895, 22.208], [3.206, 6.489, 20.288], [1.595, 10.285, 19.925], [10.359, 1.505, 16.85], [5.012, 9.368, 23.597], [8.522, 5.367, 22.013], [3.261, 0.163, 23.968], [8.508, 7.893, 22.211], [3.205, 2.456, 18.693], [1.613, 8.897, 18.365], [1.454, 3.632, 18.289], [6.758, 8.221, 24.025], [5.011, 2.647, 22.205], [6.763, 5.412, 23.967], [5.012, 4.118, 23.596], [1.468, 5.103, 19.869], [3.333, 9.205, 20.122], [10.264, 5.412, 23.972], [3.262, 5.413, 23.97], [3.262, 8.223, 24.023], [8.522, 0.115, 22.013], [1.514, 5.365, 22.013], [10.264, 0.161, 23.97], [10.25, 7.833, 18.586], [1.785, 1.03, 18.346], [8.512, 2.644, 22.21], [3.254, 3.961, 20.091], [6.287, 3.078, 16.465], [10.246, 8.656, 16.613], [1.511, 7.894, 22.212], [10.177, 6.324, 15.499], [3.361, 7.731, 18.552], [3.26, 6.783, 22.497], [6.759, 6.782, 22.498], [1.512, 9.368, 23.598], [10.26, 9.247, 20.037], [6.727, 3.974, 19.985], [10.235, 3.985, 20.124], [5.016, 0.12, 22.012], [10.263, 2.971, 24.02], [8.512, 9.367, 23.597], [6.76, 2.972, 24.021], [1.514, 2.644, 22.208], [1.514, 4.117, 23.597], [8.446, 10.321, 19.912], [3.264, 2.972, 24.022], [6.777, 1.275, 20.372], [4.979, 5.144, 19.945], [6.761, 1.534, 22.497], [10.264, 6.53, 20.316], [5.032, 1.332, 18.472], [8.515, 4.117, 23.597], [5.028, 10.35, 19.891], [4.88, 3.901, 18.194], [6.797, 2.462, 18.637], [10.263, 1.531, 22.496], [5.013, 5.368, 22.011], [3.261, 1.25, 20.386], [1.395, 6.353, 18.258], [8.311, 1.137, 18.37], [7.898, 9.824, 15.968], [8.621, 6.366, 18.281], [8.546, 1.503, 15.128], [4.608, 2.476, 11.238], [5.034, 6.446, 18.459], [4.664, 4.931, 15.824], [1.141, 8.305, 14.49], [5.212, 7.246, 15.029], [1.341, 10.825, 12.398], [3.216, 7.434, 16.496], [2.169, 5.658, 13.615], [1.835, 10.063, 16.151], [8.402, 8.944, 18.357], [1.905, 5.502, 15.928], [2.14, 8.224, 12.28], [4.867, 3.655, 16.613], [0.54, 1.294, 14.658], [10.034, 3.565, 15.454], [9.894, 2.05, 15.488], [8.188, 5.248, 15.95]]}, "run_times": ["melt and quench of 2 cells with the learned potential PET-MAD, 64 runs (166 atoms): 2,518 to 6,995 s each on 4 vCPUs (AMD EPYC, Intel Xeon).", "r²SCAN relaxation, 128 runs (166 atoms): 120 to 967 s each on 16 vCPUs (AMD EPYC, Intel Xeon).", "HSE06 single point, 4 runs (166 atoms): 465 to 1,938 s each on 16 vCPUs (AMD EPYC, Intel Xeon)."]}